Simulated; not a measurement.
{"step": "CH3N(C)CH2CHNC* → CH3N(C)CH2CH* + CN*", "face": "CoAl(110)", "about": "Part of a network of reactions for the thermal atomic layer deposition of CoAl on itself. The slab was cut from the crystal at rev-vdW-DF2's lattice (a = 2.839 Å), and is 6.2 Å thick, with its lowest 50% of atoms held and Al and Co outermost. It's the face that NiAl and RhAl have lowest in rev-vdW-DF2, and its surface energy is 5% above that of CoAl's own lowest, (210), at the middle of the film's range of chemical potentials. In rev-vdW-DF2's tests of this slab with Cl, CO and an adatom, a finer k-mesh than the energies' moved an energy of adsorption by up to 0.02 eV (0.8%), a wider cell (where the site was the same) by 0.006 eV (0.3%), and more held layers by 0.04 eV (1.9%), where the percentages are of those energies' mean size. The clean slab has no moment in rev-vdW-DF2, but r²SCAN+rVV10 has a magnetic state that is 41 meV an atom lower, which isn't used.", "method": "Plane-wave PAW DFT in our DFT code. rev-vdW-DF2 made the structures and vibrations, from starts that learned potentials proposed, and r²SCAN+rVV10, optB88-vdW and RPBE are single points on those structures. optB88-vdW is close kin to rev-vdW-DF2, so their agreement shows little, and RPBE has no dispersion, so it binds large fragments too weakly. A star marks what is adsorbed. Each fragment is alone in its cell on a clean face, where a film that grows is crowded and rough. Energies are electronic, with no zero-point energy unless they say so. The slab is Al32Co32, with its lowest 32 atoms held, in a cell of 0.91 nm² by 22.5 Å, with a dipole correction. Its k-mesh is 2×2 shifted for structures and 3×3 shifted for energies, which are extrapolated from a Gaussian smearing of 0.2 eV. Each energy had a search for lower electronic states. rev-vdW-DF2's also tested for a magnet, and the other methods have spin only where it found one. Wavenumbers are with the slab held still, so by the reduced mass the stretch of a bond to one of its atoms is too low, by up to about half where that atom is much the lighter. Reactants and products are each at their lowest found, and apart, from runs that aren't among those timed here. Atoms count as bonded within 1.22 times the sum of their covalent radii plus 0.1 Å, and hollows of different stacking aren't told apart.", "search": "The learned potential PET-MAD began 18 scans and 40 guesses with the bonds half made, and refined the lowest, which it also tried at 24 other places. Another learned potential climbed from 32 copies of the lowest tops. DFT tried 3 of the lowest paths, and a lower one may exist. Moves between sites and conformers are taken to be faster than the step. One calculator jumped between all these structures, which is the likely cause of any warning on its trajectory's energy.", "known_errors": ["Against 15 barriers of small molecules on Ru, Rh, Ir and NiAl, derived from measurements (three are those of functionals that match molecular beams, one of them RPBE), the mean absolute error was 0.41 eV (46% of the mean size) in rev-vdW-DF2, 0.50 (55%) in r²SCAN+rVV10, 0.35 (39%) in optB88-vdW and 0.16 (18%) in RPBE. On average rev-vdW-DF2 put the 7 from the gas 0.56 eV (77%) too low, the 5 splittings on the surface 0.29 eV (31%) too low and the 3 recombinations 0.28 eV (22%) too high. In rev-vdW-DF2, 29 differences between them of over 0.2 eV (0.87 on average) were 58% off, and 86% had the right sign. So rev-vdW-DF2 missed our pass mark (0.2 eV and 25%, with differences under 50% off and 85% right in sign). RPBE met it. Trends between faces are barely tested. No measured case had a halogen, a precursor or a large ligand, or was on Mo or a silicide.", "A random 162 steps were searched again on PET-MAD alone, about three times as hard and from another seed. In rev-vdW-DF2 its top was over 0.1 eV lower (about 14% of a typical barrier) in 24, and that much higher in 11. Only 10 of the lower ones were converged saddles that lead to the products, and those were at most 0.5 eV lower.", "As a test of the program alone, VASP made r²SCAN+rVV10 single points on the same structures for 1099 steps of smaller fragments without spin. Its barriers differed from our DFT code's by a mean 0.004 eV (0.6% of their mean size), and by at most 0.03."], "outcome": "The top is a saddle that was converged on DFT's forces, with a negative curvature along its mode. DFT relaxations from its two sides gave the structures before and after it. Those could stop at 0.05 eV/Å, so either may be a shelf and no true minimum.", "top_above_the_reactants_eV": {"rev-vdW-DF2": 0.88, "r²SCAN+rVV10": 0.77, "optB88-vdW": 0.92, "RPBE": 1.03, "range": "0.26 eV, 29% of their mean size (0.15 eV without RPBE)"}, "reaction_energy_eV": {"rev-vdW-DF2": -0.22, "r²SCAN+rVV10": -0.53, "optB88-vdW": -0.13, "RPBE": -0.14, "range": "0.40 eV, 157% of their mean size (0.40 eV without RPBE)", "signs": "agree"}, "rates": {"about": "By transition-state theory, at kT/h over the highest in free energy of the top and the two sides, with no tunnelling, diffusion or count of equivalent paths. Where two fragments meet, a constant is per site, and is to be multiplied by both coverages. The adsorbate's atoms vibrate harmonically on a rigid slab, with imaginary modes and those under 50 cm⁻¹ raised to that, which understates the entropy of what is loosely bound.", "°C": [200, 300, 400], "forward": {"rev-vdW-DF2_zero_point_change_to_the_top_eV": -0.07, "rev-vdW-DF2_prefactor_over_the_top_at_300_°C_per_s": "1.0e+13", "log10_rate_constant_per_s": {"rev-vdW-DF2": [4.4, 5.9, 7.0], "r²SCAN+rVV10": [5.5, 6.9, 7.8], "optB88-vdW": [3.9, 5.5, 6.7], "RPBE": [2.7, 4.5, 5.8], "range": [2.8, 2.4, 2.0], "range_without_RPBE": [1.6, 1.4, 1.1]}}, "backward": {"rev-vdW-DF2_zero_point_change_to_the_top_eV": 0.07, "rev-vdW-DF2_prefactor_over_the_top_at_300_°C_per_s": "2.6e+12", "log10_rate_constant_per_s": {"rev-vdW-DF2": [0.0, 2.1, 3.6], "r²SCAN+rVV10": [-2.1, 0.4, 2.2], "optB88-vdW": [0.5, 2.5, 4.0], "RPBE": [-0.8, 1.5, 3.1], "range": [2.6, 2.1, 1.8], "range_without_RPBE": [2.6, 2.1, 1.8]}}}, "in_rev-vdW-DF2": {"apart": {"CH3N(C)CH2CHNC*": "C to 1 Al and 2 Co (×2)", "CN*": "C to 1 Al and 2 Co; N to 1 Al and 1 Co", "CH3N(C)CH2CH*": "C to 2 Al and 2 Co (×2); H to 1 Co"}, "along_the_path": {"before": {"eV_against_the_top_on_the_structures_mesh": -0.21, "parting_N2–C3_Å": 1.5, "bonded": "C to 1 Al and 2 Co (×2); N to 1 Al; C to 1 Al and 1 Co"}, "top": {"eV_against_the_top_on_the_structures_mesh": 0.0, "parting_N2–C3_Å": 1.9, "bonded": "C to 1 Al and 2 Co; N to 1 Al and 1 Co; C to 1 Al and 1 Co; C to 2 Al and 2 Co"}, "after": {"eV_against_the_top_on_the_structures_mesh": -1.11, "parting_N2–C3_Å": 3.17, "bonded": "C to 1 Al and 2 Co; N to 1 Al and 1 Co; C to 2 Al and 2 Co (×2); H to 1 Co"}}, "at_the_top": {"bonds_to_the_slab_Å": {"C1–Co(s)": [1.79, 2.05], "C1–Al(s)": [2.15], "N2–Co(s)": [2.25], "N2–Al(s)": [2.31], "C3–Co(s)": [2.0], "C3–Al(s)": [2.31], "C9–Co(s)": [1.79, 1.91], "C9–Al(s)": [2.42, 2.5]}, "own_bonds_Å": {"C1–N2": 1.27, "C3–C5": 1.51, "C5–N8": 1.45, "N8–C9": 1.33, "N8–C10": 1.46}, "bader_charge_e": -1.79, "bader_charges_e": {"C1": 0.05, "N2": -1.17, "C3": -0.27, "C5": 0.36, "N8": -1.14, "C9": -0.17, "C10": 0.34}, "work_function_eV": {"clean": 5.0, "with_it": 3.8}, "d_band_centre_of_the_bonded_atoms_when_clean_eV": -0.72, "largest_move_of_a_slab_atom_Å": 0.33, "wavenumbers_cm-1": "357i 67 103 122 156 182 234 253 268 351 379 419 456 472 527 576 677 862 913 968 999 1070 1089 1168 1188 1215 1284 1374 1391 1427 1433 1487 1498 2876 2910 2925 2949 2979 3044", "structure_Å": "C1 0.00 0.00 1.18; N2 0.03 -1.15 1.71; C3 1.66 -2.14 1.73; H4 2.29 -1.28 2.03; C5 1.47 -3.04 2.94; H6 0.84 -2.57 3.71; H7 2.48 -3.22 3.37; N8 0.88 -4.29 2.51; C9 0.99 -4.56 1.21; C10 0.23 -5.17 3.47; H11 -0.61 -4.64 3.96; H12 -0.16 -6.04 2.94; H13 0.94 -5.49 4.25; Al(s) 1.24 -1.03 -0.25; Co(s) 0.27 1.23 -0.09; Co(s) -1.29 -0.95 -0.09; Co(s) 1.87 -3.28 0.10; Al(s) -0.61 -3.32 -0.12; Al(s) 2.86 -5.67 -0.01; Co(s) 0.41 -5.57 -0.15"}}, "doubts": ["Some of these results are doubtful; see the notes after them."], "notes_on_the_results": {"doubts": ["CH3N(C)CH2CH* has a moment, but r²SCAN+rVV10 would make the whole slab a magnet. So that method ran without spin, and its energy includes rev-vdW-DF2's change with spin, of -0.01 eV.", "CH3N(C)CH2CH* had the program's warning on its electronic state: unconfirmed state."]}, "run_times": ["a search for a fragment's poses with the learned potential PET-MAD (77 atoms): 570 s on 16 vCPUs (AMD EPYC).", "a search for a step's saddles with the learned potential PET-MAD (77 atoms): 498 s on 16 vCPUs (AMD EPYC).", "rev-vdW-DF2 search for a saddle and its ends in our DFT code, with the learned potential PET-MAD choosing the steps, 2 runs (77 atoms): 329 to 390 s each on 16 vCPUs (AMD EPYC).", "rev-vdW-DF2 relaxation of a slab in our DFT code (64 atoms): 17 s on 16 vCPUs (AMD EPYC).", "rev-vdW-DF2 single point on a slab in our DFT code, with a search for lower electronic states, 3 runs (64 to 77 atoms): 11 to 1,821 s each on 16 vCPUs (AMD EPYC, Intel Xeon).", "r²SCAN+rVV10 single point on a slab in our DFT code, with a search for lower electronic states, 2 runs (64 to 77 atoms): 62 to 243 s each on 16 vCPUs (AMD EPYC, Intel Xeon).", "optB88-vdW single point on a slab in our DFT code, with a search for lower electronic states, 2 runs (64 to 77 atoms): 23 to 31 s each on 16 vCPUs (AMD EPYC).", "RPBE single point on a slab in our DFT code, with a search for lower electronic states, 2 runs (64 to 77 atoms): 15 to 24 s each on 16 vCPUs (AMD EPYC).", "searches for saddles and their ends with a learned potential, and not DFT (77 atoms): 23 s on one shared H100.", "rev-vdW-DF2 force constants of an adsorbate by finite differences in our DFT code, 3 runs (77 atoms): 267 to 754 s each on 16 vCPUs (AMD EPYC)."]}